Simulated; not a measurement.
{"formula": "RbLiOsBr6", "space_group": "P312", "property": "refractive index and optical absorption", "method": {"name": "r²SCAN+rVV10 by independent particles, moved to HSE06's gap, without excitons, local fields, phonons or spin–orbit coupling", "program": "dft", "known_error": "We have no test on magnets, and in our tests on 54 other crystals with direct gaps over 1.2 eV, it missed the refractive index measured below the gap by 3% on average."}, "notes": ["Spin–orbit coupling, which is left out, may change the gap and this spectrum.", "The onsets share the error of HSE06's gap. In our one test on a magnet of a 4d or 5d metal HSE06's gap was about 2 eV wider than the measured one, and in 44 magnetic insulators of 3d metals it missed by 0.7 eV on average.", "The remaining notes are on the crystal's structure and ground state.", "Without a U, the gap in r²SCAN+rVV10 of a compound with moments on an open d shell can be several times too narrow.", "With spin–orbit coupling a gap in r²SCAN+rVV10 is usually too narrow, so it needn't be nearer the real one than the gap without.", "The magnetic orders were compared without spin–orbit coupling, which is strong on Os, and can change which is lowest.", "r²SCAN+rVV10 can choose the wrong magnetic order, or give one to a crystal that really has none."], "caution": "Some of these results are doubtful; see the notes after them.", "values": {"refractive_index_at_long_wavelengths": 2.04, "electronic_permittivity": 4.16, "refractive_index_at_589_nm": 1.98, "refractive_index_at_589_nm_by_polarisation": {"across c": 1.93, "along c": 2.07}, "birefringence_at_long_wavelengths": 0.139, "birefringence_at_589_nm": 0.136, "abbe_number": null, "onset_of_direct_absorption_at_1_per_μm_eV": 1.47, "onset_above_band_gap_eV": 0.04, "onset_of_direct_absorption_at_10_per_μm_eV": 1.47, "direct_absorption_at_589_nm_per_μm": 0.12, "efficiency_of_an_ideal_solar_cell_0.5_μm_thick_by_direct_absorption_percent": 18.8}, "structure": {"cell": {"a": 6.682, "c": 7.565}, "sites": [["Rb", "1a", 0, 0, 0], ["Li", "1d", "1/3", "2/3", 0.5], ["Os", "1f", "2/3", "1/3", 0.5], ["Br", "6l", 0.3751, 0.0198, 0.6918]], "relaxed_in": "r²SCAN+rVV10", "starting_structure": "a calculated one from the Alexandria database"}, "ground_state": {"method": "r²SCAN+rVV10", "program": "dft", "energy_above_hull_meV_per_atom": 73, "magnetic_order": "antiferromagnetic", "kind_of_order_is_decided_in_this_method": false}, "notes_on_the_results": {"notes": ["Every transition is moved up by 1.04 eV, which makes the least direct gap 1.47 eV, as in HSE06. The band gap in HSE06 is 1.43 eV, and without phonons nothing is absorbed between the two.", "The transition across r²SCAN+rVV10's least direct gap is weak: its Kane energy 2|p|²/m is 0.03 eV, as a mean over polarisations (0.05 across c and 0.00 along c). No transition at that point up to 3.0 eV higher has a mean Kane energy of 1 eV. But absorption is strong just above that gap, so the transition across the least direct gap doesn't describe the edge.", "Some polarisation reaches 1 per μm at 1.47 eV, and each has done so by 2.40 eV. But they don't all reach it at once until 2.76 eV. By axis, it is first reached at 1.47 eV across c and 2.39 eV along c.", "Up to 8 eV, the mean ε₂, smoothed by 0.1 eV, has peaks of 2.0 at 2.9 eV, 3.0 at 3.6 eV, 3.6 at 5.3 eV and 5.0 at 7.0 eV.", "Light of 589 nm lies above the direct gap, so the index there is the real part of a complex one, which we haven't tested and which can change fast with the wavelength. The mean index rises by 0.3216 from 656 to 486 nm, for an Abbe number of 3.0, which doesn't count, since the crystal absorbs at or near those wavelengths.", "Sunlight (AM1.5G) offers 31.6 mA/cm² above the band gap of 1.43 eV, of which a film 500 nm thick on a mirror, with no reflection at its front, absorbs 18.2. With only the radiative loss of a perfect absorber with that gap, a film's efficiency would be 18.8%. That is as uncertain as the absorption near the edge.", "The shift exceeds the gap that it corrects, so the strength of the absorption near the edge is uncertain. Where that absorption is strong, the index is uncertain too, even at long wavelengths. In a magnet one shift for all transitions is crude, and those within an ion's own shell, which colour many such crystals, are missing. If p, d or f levels of Os form a band edge, spin–orbit coupling mixes them, which can brighten a weak or forbidden transition, though not one that parity forbids, and can shrink the spread between polarisations.", "The remaining notes are on the crystal's structure and ground state.", "The magnetic order is undecided, since the lowest states are too close to rank with confidence.", "The gap depends on the order: in r²SCAN+rVV10 and on the same k-points, another state, with a net moment of 2.0 μB per formula unit, has a gap that is 0.06 eV narrower.", "By the formula's charges, its Os has four 5d electrons, and in an octahedron spin–orbit coupling usually leaves such an ion with no moment (J = 0). So the real crystal may well have no moments on Os, and no order of them. In our tests K₂OsBr₆ and Ba₂YIrO₆ kept their moments even with the coupling, though both are really non-magnetic (Warzanowski et al., doi:10.1103/PhysRevB.108.125120, 2023; and Hammerath et al., arXiv:1707.06027, 2017)."]}, "run_times": {"this_property": ["HSE06 single point with band energies (18 atoms, 12 k-points, bands at 3 k-points, spin-polarised): 1.8 min on 16 vCPUs (Intel Xeon).", "r²SCAN+rVV10 single point with independent-particle optics (18 atoms, 75 k-points, 181 bands, k·p interpolation between the k-points, spin-polarised): 75 s on 16 vCPUs (Intel Xeon).", "r²SCAN+rVV10 single point with independent-particle optics (18 atoms, 75 k-points, 1 k-point for the optics, 34 empty bands, spin-polarised): 1.9 min on 16 vCPUs (Intel Xeon).", "Together these used 78 vCPU-minutes."]}}